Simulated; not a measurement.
{"formula": "Y2MgMnO6", "space_group": "C2/m", "property": "effective masses", "method": {"name": "r²SCAN+U without spin–orbit coupling or phonons, as the bare bands' conductivity masses, averaged over each edge's carriers at 300 K", "program": "The DFT code and BoltzTraP2 26.3.1"}, "notes": ["A carrier's mass is the harmonic mean over directions.", "The distance to the next band is the least at one k-point, among the states within 0.1 eV of the edge.", "The masses are averaged over magnetic domains.", "The moments are held in their order, which a real crystal may have lost at 300 K. Another order, even of nearly the same energy, can halve or double a heavy mass.", "These masses can depend strongly on the U, and with the same U two codes differed by a quarter in one of our tests. Real carriers in such a crystal may hop as small polarons, which are left out.", "The remaining notes are on the crystal's structure and ground state.", "In our tests on oxides, the gap in r²SCAN with a U missed measured ones by 0.5 eV on average, and was about as often too wide as too narrow.", "r²SCAN+U can choose the wrong magnetic order, or give one to a crystal that really has none."], "caution": "Some of these results are doubtful; see the notes after them.", "structure": {"cell": {"a": 9.269, "b": 5.312, "c": 5.358, "beta": 124.35}, "sites": [["Y", "4i", 0.2486, 0, 0.7279], ["Mg", "2a", 0, 0, 0], ["Mn", "2d", 0, 0.5, 0.5], ["O", "4i", 0.2624, 0, 0.1562], ["O", "8j", 0.0608, 0.2553, 0.3206]], "relaxed_in": "r²SCAN+U (U = 1.7 eV on Mn)", "starting_structure": "a calculated one from the Alexandria database"}, "values": {"electron_mass_mₑ": 5.9, "electron_masses_by_direction_mₑ": {"at 14° from the normal to the bc plane": 5.3, "along b": 5.9, "at 14° from c": 6.6}, "electron_density_of_states_mass_mₑ": 4.4, "effective_density_of_conduction_states_at_300_K_per_cm3": 2.3e+20, "distance_to_the_next_conduction_band_of_its_spin_eV": 0.19, "hole_mass_mₑ": 1.9, "hole_masses_by_direction_mₑ": {"along b": 0.88, "at 7° from [10−1]": 2.8, "at 27° from the normal to the ab plane": 10}, "hole_density_of_states_mass_mₑ": 3.2, "effective_density_of_valence_states_at_300_K_per_cm3": 1.4e+20, "distance_to_the_next_valence_band_of_its_spin_eV": 0.15}, "ground_state": {"method": "r²SCAN+U", "program": "dft", "energy_above_hull_meV_per_atom": 49, "magnetic_order": "antiferromagnetic"}, "notes_on_the_results": {"notes": ["The magnetic cell is twice as large as the crystal's primitive cell. That folds the bands, so the next band can be the same one, brought from another wavevector.", "The remaining notes are on the crystal's structure and ground state.", "The crystal lies 49 meV per atom above another structure of this formula, one from Alexandria in space group P2_1/c."], "on_the_method": {"known_error": "We have no test on magnets or on bands as narrow as its electrons', whose masses depend strongly on the functional and the U, and whose real carriers often hop as small polarons."}}, "run_times": {"this_property": ["r²SCAN+U single point with band energies, 5 runs (20 atoms, 192 k-points, spin-polarised): from 38 s (bands at 265 k-points) to 56 s (bands at 320 k-points) on 16 vCPUs (AMD EPYC), summing to 4.0 min.", "BoltzTraP2, band interpolation and Boltzmann transport (20 atoms, 14 bands, 652 irreducible k-points): 15 s on 4 vCPUs (AMD EPYC).", "Together these used 65 vCPU-minutes."]}}